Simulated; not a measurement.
{"material": "amorphous SiO₂/largely crystalline HfO₂ with an oxide layer of 50% Al and 50% In", "family": "dipole layers between amorphous silica and largely crystalline hafnia", "design": {"dopant": "Al", "codopant": "In", "share": 50}, "added_cations_1e14_per_cm2": {"Al": 3.63, "In": 3.63}, "method": "Learned potentials made this structure. NEP89 quenched the two films, and PET-MAD relaxed them, and then, with every mass set to 25 u, melted the middle of the stack at 5000 K, held it at 3200 K for 4.5 ps, cooled it to 1400 K in 9 ps and then to 100 K, and relaxed it. r²SCAN at 500 eV (PAW, Γ point, dipole correction) then relaxed it for up to 12 steps, towards 0.12 eV/Å. Atoms tagged 0 stayed where the potentials put them, and those tagged 2 moved as one body. The undoped stacks' and crystalline oxides' values were calculated beforehand in the DFT code, with the same PAW files. A threshold shift is the vacuum step of a blank, which is the same stack with a layer of HfO₂, less this stack's.", "check_against_measurements": "This method missed its check: for six elements, differences between mean shifts were 0.32 V off, where 0.25 was allowed and predicting no change gives 0.44. That supports a large change's direction, and not its size. The other quantities are unchecked. Measured with Al alone, in other stacks: +40 mV for each 10¹⁴/cm² (Suarez-Segovia et al., IEEE Electron Device Letters), and +0.12 V for 0.56 nm of its oxide (Zheng et al., IEEE Transactions on Electron Devices, 2022). No measured shift was compared for In.", "limits": "There is no silicon channel, gate metal or fixed charge, and the layer was put at the interface by hand. The potentials have no explicit long-range electrostatics. PET-MAD's energies favour large dipoles more than r²SCAN's do, so it probably exaggerates differences between layers. The slab's free faces can set its gap. The melt's height is fixed by an assumed volume for each oxide, which the added thickness mostly repeats.", "note": "This is one small glass. Its step scatters from glass to glass by 0.6 to 1.2 V, depending on the layer, so only the mean of many is a prediction. A state's shares are as the DFT code divides it among the atoms, and another division would give other shares.", "zero_of_the_shifts": "The blank only adds HfO₂ to HfO₂, which should shift nothing, yet its vacuum step lies 0.26 ± 0.05 V from that of the stack with no layer, for an unknown cause. So the zero of these shifts is unsure by about that much, and those from the blank were mostly more negative than the measured ones.", "threshold_shift_of_all_cells_V": {"mean": 0.037, "standard_error": 0.075, "cells": 128, "mean_from_the_stack_with_no_layer": 0.302}, "r2SCAN": {"vacuum_step_hafnia_less_silica_eV": -2.119, "slab_gap_eV": 3.135, "highest_filled_state_shares": {"Si": 0.0, "O": 0.95, "Hf": 0.0, "Al": 0.0, "In": 0.04}, "lowest_empty_state_shares": {"Si": 0.03, "O": 0.54, "Hf": 0.09, "Al": 0.02, "In": 0.33}, "threshold_shift_V": 0.61, "largest_force_left_eV_per_angstrom": 0.504, "dopants": {"Al": {"effective_coordination_number": 4.08, "oxygen_bond_angstrom": 1.778, "share_of_its_oxygens_on_Si": 0.4, "share_of_its_oxygens_on_Hf": 0.53}, "In": {"effective_coordination_number": 4.36, "oxygen_bond_angstrom": 2.107, "share_of_its_oxygens_on_Si": 0.59, "share_of_its_oxygens_on_Hf": 0.41}}, "Si_O_Si_bridges": 42, "oxygens_on_one_Si": 12, "O_O_bonds": 0}, "structure_from_the_learned_potentials": {"cell_angstrom": [10.5, 10.5, 29.0], "elements": "Si O O O O O O Si O Si O O Si O Si Si O O O O O O O Si O Si Si Si O Si O O Si O Si O O O Si Si O O O O O O Si Si O O O O O O Si Si O O O O O Si Si O O O O Si O Si O Si O Hf Hf O Hf Hf Hf O O Hf Hf O O Hf Hf O Hf O O O O O O O Hf O Hf Hf O O O Hf O O O O O O Hf O O Hf O O O Hf O O O Hf O O O Hf O Hf O O O O O O O Hf Hf O Hf Hf O O O O Al In O In O In Al O Al O In Al O O O O O O O O", "tags": "00010101010100010110011010101001110000010110100111100011001011001011111012222121222122121121212221111221221122111111122222211221112121211221211111111111111111111111", "positions_angstrom": [[4.192, 7.309, 6.395], [10.113, 2.678, 7.071], [5.676, 0.878, 5.273], [3.494, 5.133, 12.292], [7.445, 2.252, 6.778], [2.222, 1.138, 17.477], [2.158, 2.069, 6.549], [5.011, 8.916, 11.809], [2.629, 6.923, 6.167], [6.635, 1.921, 12.15], [1.363, 6.406, 8.496], [2.487, 7.14, 10.737], [7.486, 5.762, 8.729], [6.693, 7.176, 8.616], [5.198, 10.013, 6.092], [8.228, 0.359, 9.959], [8.448, 8.192, 6.528], [7.633, 5.181, 10.195], [8.667, 5.348, 12.565], [10.499, 6.681, 6.128], [5.989, 3.708, 5.405], [1.224, 1.29, 10.712], [0.169, 6.113, 13.92], [3.377, 1.341, 7.345], [8.949, 7.88, 12.918], [1.363, 6.176, 6.868], [7.389, 8.086, 13.262], [5.959, 2.256, 6.155], [3.166, 2.965, 10.844], [1.162, 3.162, 7.231], [6.44, 9.789, 7.113], [6.932, 3.572, 12.171], [1.223, 6.299, 10.158], [10.43, 6.785, 11.085], [8.837, 1.728, 7.376], [5.156, 6.067, 6.036], [8.263, 9.516, 8.931], [6.666, 4.734, 7.775], [5.213, 7.354, 9.233], [8.7, 1.745, 14.571], [4.788, 8.552, 5.489], [2.734, 1.331, 14.144], [4.817, 6.119, 10.205], [4.737, 2.256, 7.255], [5.093, 1.957, 12.614], [1.644, 3.34, 8.787], [6.424, 5.077, 6.181], [4.238, 0.966, 13.598], [6.891, 1.081, 10.776], [7.3, 8.967, 14.623], [9.329, 3.279, 11.064], [8.926, 6.031, 8.046], [8.643, 1.626, 8.983], [3.774, 10.405, 6.761], [2.401, 4.052, 11.772], [8.208, 4.304, 11.409], [4.245, 7.67, 7.993], [7.83, 5.786, 5.68], [4.994, 8.715, 10.187], [1.404, 4.589, 6.544], [5.15, 0.97, 14.933], [9.817, 6.535, 12.596], [8.938, 6.659, 6.535], [8.978, 0.225, 6.763], [7.724, 1.417, 13.294], [2.813, 1.052, 8.842], [1.391, 4.819, 10.761], [2.178, 2.163, 9.819], [9.197, 10.494, 11.155], [3.786, 6.462, 11.446], [6.612, 8.843, 12.101], [8.029, 9.513, 7.321], [6.386, 7.515, 19.363], [9.666, 1.521, 23.3], [4.418, 9.354, 22.199], [0.919, 7.915, 23.724], [6.167, 1.519, 23.301], [1.032, 2.817, 17.948], [9.666, 6.77, 23.299], [4.454, 9.514, 19.977], [2.668, 8.238, 21.907], [7.916, 9.357, 22.203], [2.667, 6.767, 23.296], [4.477, 4.402, 20.138], [0.914, 5.475, 23.666], [0.917, 4.104, 22.198], [9.917, 5.534, 19.592], [7.912, 5.477, 23.673], [2.602, 0.327, 19.585], [9.62, 9.822, 18.103], [7.918, 2.669, 23.726], [9.632, 1.963, 17.993], [6.167, 2.99, 21.911], [0.864, 9.476, 16.235], [7.918, 7.919, 23.727], [4.416, 7.916, 23.725], [7.915, 4.107, 22.201], [2.843, 3.936, 17.973], [10.302, 5.334, 15.769], [6.026, 0.805, 19.586], [7.939, 9.743, 20.064], [2.667, 2.987, 21.906], [4.415, 2.666, 23.725], [4.643, 8.406, 18.244], [7.912, 0.228, 23.675], [9.655, 0.268, 21.716], [6.242, 10.0, 18.023], [9.797, 4.459, 17.865], [0.919, 2.666, 23.724], [2.662, 0.263, 21.714], [2.731, 5.273, 19.523], [9.28, 7.308, 19.008], [4.11, 6.528, 18.709], [7.804, 8.559, 18.393], [4.04, 9.347, 16.433], [8.353, 3.188, 15.214], [6.27, 7.841, 16.854], [0.917, 9.354, 22.198], [9.666, 8.242, 21.911], [6.162, 0.267, 21.715], [0.914, 0.225, 23.668], [4.417, 4.105, 22.198], [2.664, 5.513, 21.714], [6.236, 2.143, 17.899], [6.769, 6.734, 14.001], [6.167, 6.767, 23.3], [6.161, 5.516, 21.713], [6.018, 5.596, 19.569], [1.008, 1.614, 19.687], [0.774, 9.571, 20.062], [4.417, 0.224, 23.671], [7.983, 4.578, 19.946], [6.168, 8.24, 21.912], [4.199, 1.532, 19.603], [9.654, 5.517, 21.714], [7.963, 3.179, 18.285], [9.658, 0.624, 19.653], [9.666, 2.992, 21.911], [2.667, 1.518, 23.298], [0.611, 8.182, 18.23], [4.416, 5.474, 23.669], [1.221, 6.692, 19.496], [0.663, 6.674, 16.866], [7.873, 1.842, 19.826], [7.493, 7.349, 15.657], [10.166, 1.617, 11.833], [1.523, 3.48, 12.975], [6.936, 4.615, 14.456], [2.522, 9.088, 18.273], [4.801, 3.481, 17.073], [2.451, 10.074, 16.661], [8.774, 8.299, 16.513], [9.648, 9.817, 16.283], [10.266, 1.696, 13.968], [5.984, 9.955, 15.862], [1.392, 2.478, 14.362], [8.348, 5.782, 15.75], [8.625, 0.559, 15.664], [5.126, 4.128, 15.212], [0.924, 3.407, 15.854], [0.96, 4.183, 19.953], [4.282, 10.092, 12.658], [6.46, 4.682, 17.891], [4.391, 7.556, 12.45]]}, "structure_after_r2SCAN": {"cell_angstrom": [10.5, 10.5, 29.0], "elements": "Si O O O O O O Si O Si O O Si O Si Si O O O O O O O Si O Si Si Si O Si O O Si O Si O O O Si Si O O O O O O Si Si O O O O O O Si Si O O O O O Si Si O O O O Si O Si O Si O Hf Hf O Hf Hf Hf O O Hf Hf O O Hf Hf O Hf O O O O O O O Hf O Hf Hf O O O Hf O O O O O O Hf O O Hf O O O Hf O O O Hf O O O Hf O Hf O O O O O O O Hf Hf O Hf Hf O O O O Al In O In O In Al O Al O In Al O O O O O O O O", "tags": "00010101010100010110011010101001110000010110100111100011001011001011111012222121222122121121212221111221221122111111122222211221112121211221211111111111111111111111", "positions_angstrom": [[4.192, 7.309, 6.395], [10.113, 2.678, 7.071], [5.676, 0.878, 5.273], [3.634, 5.172, 12.33], [7.445, 2.252, 6.778], [2.898, 0.789, 17.177], [2.158, 2.069, 6.549], [5.256, 8.868, 11.779], [2.629, 6.923, 6.167], [6.848, 1.862, 12.179], [1.363, 6.406, 8.496], [2.584, 7.176, 10.755], [7.486, 5.762, 8.729], [6.693, 7.176, 8.616], [5.198, 10.013, 6.092], [8.301, 0.326, 9.939], [8.448, 8.192, 6.528], [7.65, 5.213, 10.216], [8.99, 5.244, 12.482], [10.499, 6.681, 6.128], [5.989, 3.708, 5.405], [1.528, 1.404, 10.88], [0.588, 6.047, 13.688], [3.377, 1.341, 7.345], [9.217, 7.806, 12.922], [1.363, 6.176, 6.868], [7.627, 8.005, 13.159], [5.959, 2.256, 6.155], [3.401, 3.092, 10.699], [1.162, 3.162, 7.231], [6.44, 9.789, 7.113], [7.3, 3.461, 12.16], [1.346, 6.324, 10.127], [10.522, 6.804, 10.96], [8.837, 1.728, 7.376], [5.156, 6.067, 6.036], [8.263, 9.516, 8.931], [6.666, 4.734, 7.775], [5.213, 7.354, 9.233], [9.04, 1.501, 14.523], [4.788, 8.552, 5.489], [2.946, 1.149, 13.948], [4.863, 6.124, 10.214], [4.737, 2.256, 7.255], [5.315, 2.004, 12.633], [1.644, 3.34, 8.787], [6.424, 5.077, 6.181], [4.497, 0.956, 13.569], [7.012, 0.984, 10.83], [7.463, 8.845, 14.527], [9.553, 3.353, 10.749], [8.926, 6.031, 8.046], [8.643, 1.626, 8.983], [3.774, 10.405, 6.761], [2.608, 4.087, 11.715], [8.433, 4.305, 11.28], [4.245, 7.67, 7.993], [7.83, 5.786, 5.68], [5.068, 8.726, 10.173], [1.404, 4.589, 6.544], [5.239, 1.05, 15.022], [10.086, 6.489, 12.506], [8.938, 6.659, 6.535], [8.978, 0.225, 6.763], [7.879, 1.298, 13.368], [2.813, 1.052, 8.842], [1.559, 4.86, 10.757], [2.331, 2.232, 9.811], [9.368, 10.489, 11.064], [3.88, 6.501, 11.478], [6.871, 8.664, 11.93], [8.029, 9.513, 7.321], [7.138, 7.05, 19.158], [10.349, 1.131, 22.936], [5.101, 8.964, 21.835], [1.602, 7.526, 23.36], [6.85, 1.129, 22.937], [1.702, 2.454, 17.668], [10.349, 6.38, 22.935], [5.125, 9.12, 19.625], [3.351, 7.848, 21.543], [8.599, 8.967, 21.839], [3.35, 6.377, 22.932], [5.133, 3.993, 19.795], [1.597, 5.085, 23.302], [1.6, 3.714, 21.834], [10.538, 5.132, 19.232], [8.595, 5.087, 23.309], [3.306, -0.049, 19.22], [10.292, 9.417, 17.777], [8.601, 2.28, 23.362], [10.352, 1.579, 17.633], [6.85, 2.6, 21.547], [1.495, 9.234, 15.848], [8.601, 7.529, 23.363], [5.099, 7.526, 23.361], [8.598, 3.717, 21.837], [3.503, 3.548, 17.606], [10.866, 5.12, 15.48], [6.723, 0.355, 19.254], [8.614, 9.365, 19.726], [3.35, 2.597, 21.542], [5.098, 2.276, 23.361], [5.33, 8.006, 17.841], [8.595, -0.162, 23.311], [10.338, -0.122, 21.352], [6.925, 9.516, 17.735], [10.318, 4.154, 17.487], [1.602, 2.276, 23.36], [3.346, -0.127, 21.35], [3.426, 4.883, 19.148], [9.987, 6.936, 18.698], [4.786, 6.148, 18.403], [8.458, 8.096, 18.1], [4.771, 9.122, 16.132], [8.674, 2.808, 15.401], [6.888, 7.215, 16.737], [1.6, 8.964, 21.834], [10.349, 7.852, 21.547], [6.845, -0.123, 21.351], [1.597, -0.165, 23.304], [5.1, 3.715, 21.834], [3.347, 5.123, 21.35], [6.898, 1.509, 17.275], [7.101, 6.594, 13.83], [6.85, 6.378, 22.936], [6.844, 5.126, 21.349], [6.692, 5.148, 19.188], [1.682, 1.206, 19.377], [1.477, 9.17, 19.718], [5.1, -0.165, 23.307], [8.639, 4.185, 19.572], [6.851, 7.851, 21.548], [4.922, 1.143, 19.184], [10.338, 5.127, 21.35], [8.604, 2.78, 17.714], [10.309, 0.261, 19.284], [10.35, 2.602, 21.547], [3.35, 1.128, 22.934], [1.313, 7.831, 17.993], [5.1, 5.084, 23.306], [1.896, 6.284, 19.166], [1.294, 6.39, 16.553], [8.493, 1.446, 19.322], [7.963, 7.107, 15.4], [10.274, 1.681, 11.618], [1.756, 3.432, 12.884], [7.372, 4.478, 14.319], [3.194, 8.72, 17.892], [5.347, 2.865, 16.617], [3.109, 9.739, 16.308], [9.302, 8.003, 16.139], [10.268, 9.457, 15.964], [10.482, 1.654, 13.752], [6.603, 10.226, 15.744], [1.657, 2.293, 14.134], [8.875, 5.522, 15.408], [9.129, 0.196, 15.45], [5.577, 3.988, 14.963], [1.396, 3.188, 15.631], [1.605, 3.779, 19.542], [4.736, 10.087, 12.7], [7.004, 4.088, 17.547], [4.534, 7.585, 12.458]]}, "run_times": ["melt and quench of 2 cells with the learned potential PET-MAD, 64 runs (164 atoms): 1,983 to 5,738 s each on 4 vCPUs (AMD EPYC, Intel Xeon).", "r²SCAN relaxation, 128 runs (164 atoms): 97 to 1,461 s each on 16 vCPUs (AMD EPYC, Intel Xeon).", "HSE06 single point, 4 runs (164 atoms): 412 to 609 s each on 16 vCPUs (AMD EPYC)."]}